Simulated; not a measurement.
{"formula": "GeO2", "space_group": "P4_12_12", "property": "band gap under pressure", "method": {"name": "r²SCAN, from cells of slightly less and more volume with the shape and atoms relaxed, at 0 K", "program": "dft", "known_error": "In our tests of r²SCAN on nine mostly stiff crystals without moments, the gap's dE/d ln V was on average 1.0 eV from the measured one and its dE/dP 7 meV per GPa, though a soft crystal's error per GPa can be many times that."}, "notes": ["The remaining notes are on the crystal's structure and ground state.", "The gap in r²SCAN is typically 20 to 30% too narrow, by our tests."], "caution": "Some of these results are doubtful; see the notes after them.", "values": {"gap_slope_with_pressure_meV_per_GPa": 5.4, "gap_slope_with_log_volume_eV": -0.11, "least_direct_gap_slope_with_log_volume_eV": -0.11, "hydrostatic_bulk_modulus_GPa": 20.4}, "measured": ["Measured on GeO2 (rutile, P42/mnm): bulk modulus 258.85 GPa (293 K, adiabatic, Hill average of single-crystal constants, ultrasonic pulse).", "Measured on GeO2 (argutite, P42/mnm): bulk modulus 258 GPa (isothermal).", "Measured on GeO2 (rutile type, P42/mnm): bulk modulus 265 GPa (K' fixed at 4, high-pressure X-ray diffraction)."], "structure": {"cell": {"a": 4.98, "c": 7.11}, "sites": [["Ge", "4a", 0.1742, 0.1742, 0], ["O", "8b", 0.1671, 0.7742, 0.4573]], "relaxed_in": "r²SCAN", "starting_structure": "a calculated one from the Materials Project"}, "ground_state": {"method": "r²SCAN", "program": "dft", "energy_above_hull_meV_per_atom": 72, "band_gap_eV": 4.2, "magnetic_order": "none"}, "notes_on_the_results": {"notes": ["With 2% less and more volume (steps of 0.02 in ln V), and the shape and atoms relaxed, the pressure changes by +0.44 and −0.38 GPa, which is a bulk modulus of 20.4 GPa. Each 1% of volume changes a by 0.34% and c by 0.32%.", "The r²SCAN gap changes by +1 meV when squeezed and by −3 meV when stretched, so dE/d ln V is −0.11 eV and dE/dP is 5.4 meV per GPa. The two sides differ, so that slope is rough.", "The gap stays direct, so the least direct gap has nearly the same slope.", "A slope of under 1 eV in the volume is within the method's error, so even its sign is unsure.", "The remaining notes are on the crystal's structure and ground state.", "The crystal lies 72 meV per atom above another structure of this formula, one from the Materials Project in space group P4_2/mnm."]}, "run_times": {"this_property": ["r²SCAN relaxation in a fixed cell, 5 runs (12 atoms, 216 k-points): from 7 s (1 step) to 32 s (4 steps) on 16 vCPUs (AMD EPYC), summing to 69 s.", "r²SCAN single point with band energies, 3 runs (12 atoms, 64 k-points): from 11 s (bands at 34 k-points) to 15 s (bands at 29 k-points) on 4 vCPUs (AMD EPYC), summing to 40 s.", "Together these used 21 vCPU-minutes."]}}